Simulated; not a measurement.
{"formula": "TiIrP", "space_group": "P2_1/m", "property": "plasma frequency and Fermi velocity", "method": {"name": "r²SCAN", "program": "The DFT code and BoltzTraP2 26.3.1", "known_error": "In our tests on 28 metals, its plasma frequencies missed the measured ones by 13% in the median and were mostly too high, most of all in the magnets Fe and FeSn, at 1.7 and 2.6 times the measured."}, "notes": ["BoltzTraP2 interpolated the bands from 1651 irreducible k-points. The sums over the Fermi surface are at 300 K, without spin–orbit coupling. The plasma frequency is Drude's, unscreened. All electrons are taken to have one mean free path λ, which isn't calculated. Correlations that make electrons heavier are left out."], "caution": "The crystal's structure or ground state is in some doubt; see the notes after the results.", "values": {"plasma_frequency_eV": 1.88, "rms_fermi_velocity_1e5_m_per_s": 2.3, "resistivity_times_mean_free_path_1e-16_ohm_m2": 34.6, "lowest_plasma_frequency_eV": 1.19, "highest_plasma_frequency_eV": 2.59, "resistivity_times_mean_free_path_along_best_axis_1e-16_ohm_m2": 19.5, "resistivity_times_mean_free_path_along_worst_axis_1e-16_ohm_m2": 72.4}, "structure": {"cell": {"a": 6.269, "b": 3.729, "c": 10.712, "beta": 90.47}, "sites": [["Ti", "2e", 0.0244, 0.25, 0.2128], ["Ti", "2e", 0.5318, 0.25, 0.1159], ["Ti", "2e", 0.6498, 0.25, 0.4217], ["Ir", "2e", 0.0253, 0.25, 0.5932], ["Ir", "2e", 0.1493, 0.25, 0.9587], ["Ir", "2e", 0.6331, 0.25, 0.7083], ["P", "2e", 0.2487, 0.25, 0.4178], ["P", "2e", 0.2701, 0.25, 0.7528], ["P", "2e", 0.7538, 0.25, 0.916]], "relaxed_in": "r²SCAN", "starting_structure": "a calculated one from the Alexandria database"}, "ground_state": {"method": "r²SCAN", "program": "dft", "energy_above_hull_meV_per_atom": 23, "magnetic_order": "none"}, "notes_on_the_results": {"notes": ["The plasma frequency is 2.59 eV along b, 1.59 at 8° from c and 1.19 at 8° from the normal to the bc plane, with a root mean square of 1.88. On their own k-mesh, these sums have 0.36 states per eV and atom at the Fermi level.", "The resistivity times λ is 19.5 × 10⁻¹⁶ Ω m² along b, 46.0 at 7° from c and 72.4 at 7° from the normal to the bc plane, with a harmonic mean of 34.6.", "The remaining notes are on the crystal's structure and ground state.", "The crystal lies 23 meV per atom above another structure of this formula, one built by analogy with a form of TiCoP, in space group Pnma."]}, "run_times": {"this_property": ["r²SCAN single point with band energies, 8 runs (18 atoms, 180 k-points): from 16 s (bands at 320 k-points) to 61 s (bands at 825 k-points) on 16 vCPUs, summing to 4.8 min.", "BoltzTraP2, band interpolation and Boltzmann transport, 4 runs (18 atoms, 7 bands): from 3 s (95 irreducible k-points) to 12 s (1,651 irreducible k-points) on 4 vCPUs (Intel Xeon), summing to 22 s.", "Together these used 79 vCPU-minutes."]}}